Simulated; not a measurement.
{"formula": "PdSb", "space_group": "P2_1/m", "property": "plasma frequency and Fermi velocity", "method": {"name": "r²SCAN", "program": "The DFT code and BoltzTraP2 26.3.1", "known_error": "In our tests on 28 metals, its plasma frequencies missed the measured ones by 13% in the median and were mostly too high, most of all in the magnets Fe and FeSn, at 1.7 and 2.6 times the measured."}, "notes": ["BoltzTraP2 interpolated the bands from 700 irreducible k-points. The sums over the Fermi surface are at 300 K, without spin–orbit coupling. The plasma frequency is Drude's, unscreened. All electrons are taken to have one mean free path λ, which isn't calculated. Correlations that make electrons heavier are left out."], "structure": {"cell": {"a": 4.037, "b": 3.724, "c": 5.434, "beta": 103.31}, "sites": [["Pd", "2e", 0.168, 0.25, 0.1878], ["Sb", "2e", 0.3152, 0.25, 0.7089]], "relaxed_in": "r²SCAN", "starting_structure": "a calculated one from the Alexandria database"}, "values": {"plasma_frequency_eV": 6.69, "rms_fermi_velocity_1e5_m_per_s": 8.45, "resistivity_times_mean_free_path_1e-16_ohm_m2": 10.1, "lowest_plasma_frequency_eV": 5.62, "highest_plasma_frequency_eV": 7.48, "resistivity_times_mean_free_path_along_best_axis_1e-16_ohm_m2": 8.4, "resistivity_times_mean_free_path_along_worst_axis_1e-16_ohm_m2": 13.7}, "ground_state": {"method": "r²SCAN", "program": "dft", "energy_above_hull_meV_per_atom": 102, "magnetic_order": "none"}, "notes_on_the_results": {"notes": ["The plasma frequency is 7.48 eV at 16° from [10−1], 6.83 along b and 5.62 along [101], with a root mean square of 6.69. On their own k-mesh, these sums have 0.48 states per eV and atom at the Fermi level.", "The resistivity times λ is 8.40 × 10⁻¹⁶ Ω m² at 18° from [10−1], 9.54 along b and 13.7 along [101], with a harmonic mean of 10.1.", "The remaining notes are on the crystal's structure and ground state.", "The crystal lies 102 meV per atom above another structure of this formula, a measured one (COD 1538673) in space group P6_3/mmc."]}, "run_times": {"this_property": ["r²SCAN single point with band energies, 2 runs (4 atoms, 560 k-points): 27 s (bands at 264 k-points) and 28 s (bands at 320 k-points) on 4 vCPUs (Intel Xeon).", "r²SCAN single point with band energies (4 atoms, 560 k-points, bands at 700 k-points): 12 s on 16 vCPUs (Intel Xeon).", "BoltzTraP2, band interpolation and Boltzmann transport, 2 runs (4 atoms, 5 bands): 10 s (700 irreducible k-points) and 11 s (264 irreducible k-points) on 4 vCPUs (AMD EPYC).", "Together these used 8.3 vCPU-minutes."]}}